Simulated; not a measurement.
{"formula": "MgHg2Cd2Te5", "space_group": "I-4m2", "property": "surface energy and band edges", "of": {"face": "(1 0 1)", "terminations": ["Hg, with Te at 0.23 Å and Cd at 0.92 Å beneath it as cut", "Te, with Mg at 0.22 Å beneath it as cut"]}, "method": {"name": "r²SCAN+rVV10 on a slab", "program": "dft"}, "notes": ["The cut breaks 2.7 Cd–Te (2.82 to 2.83 Å), 2.7 Hg–Te (2.82 to 2.83 Å) and 1.3 Mg–Te (2.79 Å) bonds per nm², for the two new faces together.", "The slab's two sides differ, so its energy and stress are their means, and any pair of numbers is in the order of the terminations.", "The slab is bare and stoichiometric. A learned potential (PET-OMat) chose its cut.", "The values leave out spin–orbit coupling.", "The remaining notes are on the crystal's structure and ground state.", "The ground state's two gaps alone don't show whether spin–orbit coupling has inverted the bands.", "Without spin–orbit coupling, a narrow gap in r²SCAN+rVV10 of a compound of Sb, Te, Hg or Tl can be too wide as well as too narrow.", "With spin–orbit coupling a gap in r²SCAN+rVV10 is usually too narrow, unless the bands are inverted, so it needn't be nearer the real one than the gap without."], "caution": "Some of these results are doubtful; see the notes after them.", "values": {"mean_surface_energy_J_per_m2": null, "ionisation_energy_eV": null, "electron_affinity_eV": null}, "structure": {"cell": {"a": 4.606, "c": 32.434}, "sites": [["Mg", "2a", 0, 0, 0], ["Hg", "4e", 0, 0, 0.1997], ["Cd", "4e", 0, 0, 0.401], ["Te", "2c", 0, 0.5, 0.25], ["Te", "4f", 0, 0.5, 0.0484], ["Te", "4f", 0, 0.5, 0.6491]], "relaxed_in": "r²SCAN+rVV10", "starting_structure": "a calculated one, made by putting other elements into a structure from the Materials Project or the Crystallography Open Database and relaxing it with the learned potential PET-OMat", "slab": {"atoms": 50, "thickness_A": 22.8, "surface_cell": {"a": 4.61, "b": 16.54, "gamma": 98.0}}}, "ground_state": {"method": "r²SCAN+rVV10", "program": "dft", "energy_above_hull_meV_per_atom": 4, "magnetic_order": "none"}, "notes_on_the_results": {"notes": ["As cut, the slab seems to have an electric field inside, from a polar cut or from charge that passes between its sides, and it wasn't relaxed. Another termination of this face needn't have one. Such a field tilts a slab's levels, and makes its energy depend on its thickness. So its figures are unreliable, and none is given as a value."], "on_the_method": {"known_error": "None applies, since it gives no value."}}, "run_times": {"this_property": ["The learned potential PET-OMat, first guess at the structure, which DFT may not use (10 atoms): 8 s on 4 vCPUs (AMD EPYC).", "The learned potential PET-OMat, screening and relaxations of candidate slabs, 4 runs (at most 128 atoms): from 43 s (1 face) to 4.1 min (14 faces) on 16 vCPUs (AMD EPYC), summing to 6.5 min.", "r²SCAN+rVV10 single point, 12 runs: from 31 s (50 atoms, 3 k-points, cell with vacuum) to 4.8 min (50 atoms, 48 k-points, cell with vacuum) on 16 vCPUs, summing to 23 min.", "r²SCAN+rVV10 single point, 7 runs: from 28 s (10 atoms, 150 k-points) to 2.5 min (50 atoms, 7 k-points, cell with vacuum) on 4 vCPUs, summing to 7.6 min.", "r²SCAN+rVV10 relaxation in a fixed cell (20 atoms, 16 k-points, cell with vacuum, 5 steps): 1.7 min on 4 vCPUs (Intel Xeon 6975P-C).", "r²SCAN+rVV10 relaxation in a fixed cell, 4 runs (cell with vacuum): from 56 s (50 atoms, 4 k-points, 5 steps) to 3.4 min (80 atoms, 5 k-points, 5 steps) on 16 vCPUs (AMD EPYC), summing to 8.4 min.", "r²SCAN+rVV10 relaxation in a fixed cell (50 atoms, 5 k-points, cell with vacuum, 4 steps): 6 s on one H100 GPU.", "r²SCAN+rVV10 single point with band energies, 3 runs (cell with vacuum): from 2.8 min (40 atoms, 25 k-points, bands at 13 k-points) to 6.1 min (80 atoms, 7 k-points, bands at 13 k-points) on 16 vCPUs, summing to 13 min.", "r²SCAN+rVV10 single point with band energies, 2 runs (10 atoms, bands at 1 k-point): 13 s (49 k-points) and 18 s (81 k-points) on 4 vCPUs (AMD EPYC).", "HSE06 single point (10 atoms, 49 k-points): 24 s on 16 vCPUs (AMD EPYC).", "HSE06 single point (20 atoms, 9 k-points, cell with vacuum): 7.2 min on 16 vCPUs (AMD EPYC).", "HSE06 single point, 2 runs (50 atoms, cell with vacuum): 2.1 h (4 k-points) and 2.4 h (3 k-points) on 32 vCPUs.", "Together these used 162 vCPU-hours and 6 s of an H100.", "These runs were for 5 cuts of its faces together."]}}